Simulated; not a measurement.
{"formula": "FePd8Au2", "space_group": "C2/m", "property": "magnetic ground state among collinear orders", "method": {"name": "r²SCAN", "program": "dft", "known_error": "On metals of V to Ni other than oxides and halides in our tests, it told rightly whether a magnet has a net moment or is an antiferromagnet in 82 of 96, made strong magnets' net moments 14% too large on average, and gave moments to 13 of 22 that have no magnetic order. Its competing phases and elements may have used any of our builds. Put on one zero, their energies agreed within 0.13 meV per atom in nine of ten, but about one magnetic run in fifty ended in another state."}, "notes": ["The moments are spins alone, and a site's is that within a sphere whose radius is about 0.4 of its atom's shortest bond.", "A label such as Pd1 counts that element's sites, in the structure's order.", "The values with spin–orbit coupling rest on a further run, with no atom moved and the spins started along c. All the others leave it out.", "Moments that are too large can reverse the polarisation's sign, as they do in iron.", "r²SCAN puts the magnetic metals Cr, Fe and Co too low in energy beside many of their compounds, so one that has been made can seem unstable, most of all where that element is among its competing phases.", "In our tests r²SCAN made most magnetic metals' net moments too large, a few by over half. A weak moment can be several times too large, and even a large one may not be real."], "caution": "Some of these results are doubtful; see the notes after them.", "structure": {"cell": {"a": 14.146, "b": 3.944, "c": 6.223, "beta": 105.5}, "sites": [["Fe", "2a", 0, 0, 0], ["Pd", "4i", 0.0872, 0, 0.4409], ["Pd", "4i", 0.1768, 0, 0.9087], ["Pd", "4i", 0.3689, 0, 0.8295], ["Pd", "4i", 0.4568, 0, 0.27], ["Au", "4i", 0.2747, 0, 0.3612]], "relaxed_in": "r²SCAN", "starting_structure": "a calculated one from the Alexandria database"}, "values": {"magnetic_order": "ferromagnetic", "kind_of_order_is_decided_in_this_method": true, "net_moment_μB_per_formula_unit": 5.75, "magnetisation_T": 0.4, "site_moments_μB": {"Fe": 3.63, "Pd1": 0.24, "Pd2": 0.27, "Pd3": 0.28, "Pd4": 0.32, "Au": 0.04}, "spin_polarisation_at_fermi_level_percent": -65, "with_spin_orbit": {"sizes_of_spin_moments_μB": {"Fe": 3.63, "Pd": 0.28}, "net_spin_moment_μB_per_formula_unit": 5.78}, "without_it_on_the_same_k_points": {"sizes_of_spin_moments_μB": {"Fe": 3.64, "Pd": 0.29}, "net_spin_moment_μB_per_formula_unit": 5.87}, "list_of_orders": [{"order": "parallel spins", "energy_meV_per_magnetic_atom": 0}, {"order": "spins opposed in none of the Fe–Fe pairs at 3.94 Å, none at 6.22 Å and half at 7.34 Å", "energy_meV_per_magnetic_atom": 16.4}, {"order": "spins opposed in none of the Fe–Fe pairs at 3.94 Å, none at 6.22 Å and all at 7.34 Å", "energy_meV_per_magnetic_atom": 34}, {"order": "spins opposed in none of the Fe–Fe pairs at 3.94 Å, all at 6.22 Å and none at 7.34 Å", "energy_meV_per_magnetic_atom": 44}, {"order": "spins opposed in all of the Fe–Fe pairs at 3.94 Å, none at 6.22 Å and half at 7.34 Å", "energy_meV_per_magnetic_atom": 108}]}, "ground_state": {"method": "r²SCAN", "program": "dft", "energy_above_hull_meV_per_atom": 6}, "notes_on_the_results": {"notes": ["By their coarse meshes of k-points, the list's energies can be several meV off.", "The polarisation is averaged over about 0.1 eV, and is negative since it favours the minority spin.", "This is the lowest state found from nine collinear starts. The list's distances and energies, per Fe, are from rougher runs with fewer k-points, on the structure relaxed from parallel spins. With the two compared states relaxed and with the full k-points, the best other state of short period (spins opposed in none of the pairs at 3.94 Å, none at 6.22 Å and all at 7.34 Å) lies 33 meV per Fe higher. An order that turns over less often, as with two layers up and two down, or unevenly, as with one spin in four, lies closer to parallel spins, at +15.6 meV per Fe with the full k-points, but isn't counted as the best other state. The list leaves out further states, from +48 up."]}}